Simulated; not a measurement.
{"formula": "Ca2LaNbO6", "space_group": "R3", "property": "point defect", "of": {"defect": "Mg on La's site"}, "method": {"name": "r²SCAN supercell at one k-point, searched from several starting structures in PBEsol, corrected for its size, and set against HSE06's band edges", "program": "VASP 6.6.1, with our DFT code for the band edges and the permittivity, and pydefect 0.10.1 for the correction", "known_error": "Twenty-four acceptors' levels were 0.26 eV from measured ones on average, and mostly too deep, and localised holes were up to 0.8 eV too deep; formation energies were 0.5 eV off for Schottky and Frenkel pairs, nearly all in halides, and a like calculation of neutral oxygen vacancies was 0.8 eV off."}, "notes": ["Only the nearest neighbours are listed, so longer bonds may be left out. In such a compound of Nb, HSE06's gap may be too wide as well as too narrow, and the levels' depths err with it. The edges' error also passes into the formation energies of charged states, and of those with a shallow or localised carrier.", "The remaining notes are on the crystal's structure and ground state.", "The crystal lies 60 meV per atom above another structure of this formula, one built by analogy with a form of Ca₂NdNbO₆, in space group Pc.", "In a wide-gap oxide of Ti, V, Nb, Ta, Mo or W, the gap in r²SCAN is typically 0 to 15% below the measured edge of absorption, by our tests."], "caution": "Some of these results are doubtful; see the notes after them.", "values": {"host_band_gap_eV": 5.32, "stable_charges": [0, -1], "further_charges_may_be_stable": true, "transition_levels": [{"charges": "0/-1", "above_valence_band_eV": 1.22, "below_conduction_band_eV": 4.11, "kind": "hole localised at the defect"}], "formation_energy_with_fermi_level_at_valence_band_top_eV": {"0": 1.68, "-1": 2.89}, "formation_energy_with_fermi_level_in_mid_gap_eV": 0.23, "growth_for_these_energies": {"favours_the_defect": "most", "chemical_potentials_from_elements_at_0_K_eV": {"Mg": -4.94, "La": -7.65}, "in_equilibrium_with": ["the phases into which the crystal would decompose, in its place", "O₂ gas at 1000 K and 1 bar", "solid CaO from the Materials Project", "solid Ca₄Nb₂O₉ from the Materials Project", "solid La₃NbO₇ from the Materials Project", "solid Ca₃MgNb₂O₉ (structure by analogy)"]}, "unpaired_electrons": {"0": 1, "-1": 0}, "capture_of_a_carrier": {"charge_before": 0, "captures": "electron", "zero_phonon_line_eV": 4.11, "relaxation_energy_eV": 1.37, "mean_phonon_energy_meV": 52, "huang_rhys_factor": 26.3, "classical_barrier_to_nonradiative_capture_eV": 1.36, "emission_peak_if_radiative_eV": 2.74, "emission_width_at_300_K_eV": 0.72}}, "structure": {"cell": {"a": 5.771, "c": 14.967}, "sites": [["Ca", "3a", 0, 0, 0], ["Ca", "3a", 0, 0, 0.4956], ["La", "3a", 0, 0, 0.2241], ["Nb", "3a", 0, 0, 0.71], ["O", "9b", 0.0163, 0.3926, 0.4383], ["O", "9b", 0.066, 0.6712, 0.2839]], "relaxed_in": "r²SCAN", "starting_structure": "a calculated one from the Alexandria database"}, "ground_state": {"method": "r²SCAN", "program": "our DFT code", "energy_above_hull_meV_per_atom": 60, "magnetic_order": "none"}, "notes_on_the_results": {"notes": ["Charges from +3 to −1 were calculated, in a supercell of 60 atoms whose images lie 10.1 Å apart. There, at one mean-value k-point, away from Γ, VASP relaxed 14 defect structures with PBEsol, and then, with r²SCAN, the best at each charge that the defect held. A relaxation stops, often at its first step in the second functional, once it is predicted to gain under 4 meV more in the first or 8 meV in the second, and that gain is counted. One that runs out of steps may have up to 50 meV left. The size correction (after Kumagai and Oba) uses a static permittivity of 21.", "Aligned by the mean electrostatic potential, HSE06's valence-band top lies 0.71 eV below r²SCAN's, and its conduction-band bottom 0.42 eV above r²SCAN's, whose gap is 4.20 eV with the supercell's settings. Unless it is said below, a deep level stays put while those edges move, so its depth changes by that edge's shift.", "At the level (0/−1) the hole is localised on a single O (one with 2 Ca, 1 Mg and 1 Nb neighbours). Its energy is taken from the orbital that it empties, in the distorted cell with that orbital filled, since r²SCAN would spread it out, and moves with the valence-band top from r²SCAN to HSE06.", "At a charge of −1, it has 6 O at 2.00 to 2.68 Å, where La had 6 O at 2.30 to 2.58 Å. At a charge of +2, with one unpaired electron and 85% of the atoms' spin on two O, it has 6 O at 2.01 to 2.51 Å, where La had 6 O at 2.30 to 2.58 Å, and 2 O atoms have moved 0.7 to 0.8 Å off their sites, and two O have formed a bond of 1.51 Å. At a charge of 0 the defect has the localised hole. 68% of its orbital is on one O, with 18% on another O nearby. The first O's bond to Mg, of 2.01 Å, lengthens by 0.06 Å, its bond to Nb, of 2.11 Å, lengthens by 0.26 Å, and its 2 bonds to Ca, of 2.29 to 2.35 Å, lengthen by between 0.07 and 0.13 Å.", "These energies put the crystal 56 meV per atom above its competing phases of other formulas, so it is taken as level with them, which narrows the chemical potentials' range or fixes them.", "At a charge of 0 the defect can capture an electron from the conduction-band bottom, which frees 4.11 eV. The atoms then move, by 3.3 amu^½ Å in mass-weighted distance, and give 1.37 eV to phonons, so the emission peaks at 2.74 eV. Of that relaxation, 0.38 eV is the correction for the cell's size, mostly for the ions' polarisation beyond it. The motion and its forces are only those within the cell. By the forces that set off that motion, the phonons' mean energy is 52 meV, and so the Huang–Rhys factor is 26. That makes the band 0.63 eV wide at half its height in the cold, and 0.72 eV at 300 K. The two states' parabolas cross 1.4 eV up, which is the classical barrier to capture without light. Any error in HSE06's gap passes into these energies. Stiff modes rule the phonons' mean energy, so the Huang–Rhys factor is a lower bound. The electron is taken from its band's edge, though by this method it first traps itself in this crystal, by 0.79 eV, which would lower the zero-phonon line by as much. In our tests in GaN, this method's emission peaks were 0.15 to 0.9 eV too low.", "At a charge of +2, but for the move of the valence-band top to HSE06's, holes are bound hardly more deeply than in the perfect crystal, if at all, and may lie on the host. So that charge isn't counted. By this method a hole also traps itself in the perfect crystal, by 0.74 eV, so no more than the rest of its depth binds it to the defect. Whether a charge more positive than 0 is stable isn't known, since that turns on an energy that this method can't give.", "These numbers aren't settled, and are only for information. With the Fermi level at the valence-band top, the formation energy came out at 0.10 eV at a charge of +2 and 0.91 eV at +1. Counted from the valence-band top, the runs put the level (+2/0) at 0.79 eV.", "O₂ is taken as no richer than at 1000 K and 1 bar, and all else is at 0 K. With the Fermi level less than 2.43 eV below the conduction-band bottom its energy is below zero, so it would form until it had pushed the Fermi level back. No growth is in equilibrium with so unstable a crystal. Its own atoms' chemical potentials are on average 0.06 eV higher than those that are used, and one element's may be many times that, which would shift the formation energies, but not the levels."]}, "run_times": {"this_property": ["Our DFT code, r²SCAN single point (10 atoms, 4×4×4 k-mesh): 8 s on 4 vCPUs (AMD EPYC).", "Our DFT code, HSE06 single point with band energies (10 atoms, 50 k-points, bands at 6 k-points): 46 s on 16 vCPUs (AMD EPYC).", "Our DFT code, r²SCAN single point with band energies (10 atoms, 5×5×5 k-mesh, bands at 4 k-points): 9 s on 4 vCPUs (AMD EPYC).", "Our DFT code, r²SCAN DFPT Γ-point phonons, permittivity and Born charges with their ground state (10 atoms, 4×4×4 k-mesh, further k-points of its own for the field's response): 19 s on 16 vCPUs (AMD EPYC).", "pydefect, finite-size charge corrections, 18 runs: 2 to 4 s each on 4 vCPUs (Intel Xeon), summing to 38 s.", "Its runs, timed or not, include those on the perfect crystal, and any on an element, but not those behind its hull of competing phases."]}}